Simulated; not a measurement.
{"formula": "Sc4TiAl5", "space_group": "P4/mmm", "property": "relaxed structure and formation energy", "method": {"name": "r²SCAN", "program": "dft", "known_error": "On alloys and other crystals with few anions or none in our tests, it missed measured formation enthalpies by 0.05 eV per atom and volumes by 1.5% on average. Its competing phases and elements may have used any of our builds. Put on one zero, their energies agreed within 0.13 meV per atom in nine of ten, but about one magnetic run in fifty ended in another state."}, "notes": ["A learned potential took the relaxation's first steps, and DFT finished it. No distortion of lower symmetry was looked for, except any that an order of spins or orbitals brings, so the crystal may be unstable against one.", "The hull is built from a list of measured and predicted phases of these elements, in the same method. Most of those were relaxed by a learned potential and then loosely by DFT, which in a few left the potential's cell as it was.", "In our tests the cohesive energies of 22 transition metals missed by 0.4 eV per atom on average, and a compound carries its elements' errors in proportion.", "The states at the Fermi level are averaged over about 0.1 eV.", "A label such as Sc1 counts that element's sites, in the structure's order.", "The formation energy is relative to hcp Sc (ferromagnetic in r²SCAN, unlike the real metal; the moments lower that metal by about 40 meV per Sc atom), ω-Ti (lower in r²SCAN than its usual form) and fcc Al.", "Our list of phases has no other structure of this formula, so none was compared.", "r²SCAN can give a metal moments that are too large, or that the real one lacks, and can choose the wrong order."], "caution": "Some of these results are doubtful; see the notes after them.", "values": {"formation_energy_eV_per_atom": -0.442, "energy_above_hull_meV_per_atom": 30, "cohesive_energy_eV_per_atom": 4.32, "band_gap_eV": 0.0, "states_at_fermi_level_per_eV_per_atom": 0.36, "unenhanced_sommerfeld_coefficient_mJ_per_K2_per_mol_of_atoms": 0.84, "density_g_per_cm3": 3.25, "volume_Å3_per_atom": 18.55, "magnetic_order": "antiferromagnetic", "kind_of_order_is_decided_in_this_method": false, "net_moment_μB_per_formula_unit": 0.0, "dimensions_of_bonding": 3, "is_polar": false, "nearest_neighbours_Å": {"Ti–Al": 2.77, "Sc–Al": 2.91}, "neighbours": {"Sc1": "8 Al (4 at 2.91 and 4 at 2.94 Å), 1 Ti at 3.13 Å and 5 Sc (1 at 3.36 and 4 at 3.37 Å)", "Sc2": "8 Al at 2.92 Å and 6 Sc (1 at 3.36 and 5 at 3.37 Å)", "Ti": "8 Al at 2.77 Å, 2 Sc at 3.13 Å and 4 Ti at 3.37 Å", "Al1": "8 Sc at 2.92 Å [cube]", "Al2": "4 Ti at 2.77 Å, 1 Al at 2.81 Å and 4 Sc at 2.94 Å", "Al3": "8 Sc (4 at 2.91 and 4 at 2.92 Å) [cube]"}, "lowest_mixture_of_other_formulas": [{"formula": "ScAl", "space_group": "Pbam", "share_of_atoms": 0.8, "formation_energy_eV_per_atom": -0.479, "structure_is_from": "OQMD"}, {"formula": "TiAl", "space_group": "P4/mmm", "share_of_atoms": 0.2, "formation_energy_eV_per_atom": -0.444, "structure_is_from": "the Materials Project"}], "energy_above_that_mixture_meV_per_atom": 30}, "structure": {"cell": {"a": 3.368, "c": 16.353}, "sites": [["Sc", "2g", 0, 0, 0.1914], ["Sc", "2g", 0, 0, 0.3969], ["Ti", "1a", 0, 0, 0], ["Al", "1d", 0.5, 0.5, 0.5], ["Al", "2h", 0.5, 0.5, 0.0859], ["Al", "2h", 0.5, 0.5, 0.294]], "relaxed_in": "r²SCAN", "before_relaxation": {"source": "a calculated one from the Alexandria database", "space_group": "P4/mmm", "cell": {"a": 3.363, "c": 16.475}, "sites": [["Sc", "2g", 0, 0, 0.1912], ["Sc", "2g", 0, 0, 0.3967], ["Ti", "1a", 0, 0, 0], ["Al", "1d", 0.5, 0.5, 0.5], ["Al", "2h", 0.5, 0.5, 0.0858], ["Al", "2h", 0.5, 0.5, 0.2938]]}}, "notes_on_the_results": {"notes": ["The relaxed crystal is itself among the listed phases, one from Alexandria.", "The magnetic order is undecided, since the lowest states are too close to rank with confidence."]}, "run_times": {"relaxation_and_ground_state": ["The learned potential PET-MAD, first guess at the structure, which DFT may not use (10 atoms): 11 s on 4 vCPUs (AMD EPYC).", "r²SCAN single point, 3 runs (10 atoms): from 8 s (256 k-points, light settings) to 14 s (256 k-points, spin-polarised, light settings) on 4 vCPUs (AMD EPYC), summing to 33 s.", "r²SCAN single point, 10 runs (spin-polarised): from 9 s (10 atoms, 484 k-points, light settings) to 50 s (40 atoms, 242 k-points) on 16 vCPUs (AMD EPYC), summing to 3.4 min.", "r²SCAN relaxation (10 atoms, 256 k-points, spin-polarised, 4 steps): 11 s on 16 vCPUs (AMD EPYC).", "r²SCAN single point, 3 runs (spin-polarised, light settings): from 34 s (20 atoms, 128 k-points) to 38 s (40 atoms, 64 k-points) on 16 vCPUs (AMD EPYC), summing to 1.8 min.", "r²SCAN single point with band energies (20 atoms, 484 k-points, bands at 108 k-points, spin-polarised): 43 s on 16 vCPUs (AMD EPYC).", "Together these used 1.7 vCPU-hours."]}}